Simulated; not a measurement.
{"material": "amorphous Si₃₇La₃₆Hf₂₇ oxide", "nominal_atomic_percent": {"Hf": 9.57, "La": 12.77, "O": 64.54, "Si": 13.12}, "how_its_cells_were_made": "The learned potential PET-MAD-S 1.6 cooled 6 melts of about 99 atoms (starting temperature 4100 to 4400 K) at 89 to 98 K/ps, with its pressure corrected to DFT's, to 45% of their starting temperature, and then to 300 K in a few ps. VASP, in r²SCAN+rVV10 without spin, then relaxed each glass's atoms and volume at 0 K. Springs kept the hot anions from pairing. So fast a quench leaves more disorder than a real glass has, and the composition may really crystallise or unmix.", "cell": "Number 4 of 6. One cell's values scatter about the glass's.", "atoms_in_the_cell": {"Hf": 9, "La": 12, "O": 62, "Si": 13}, "structure": {"method": "A learned potential's quench, last relaxed in r²SCAN+rVV10 by our DFT code.", "cubic_cell_side_angstrom": 11.136, "positions_angstrom": {"Hf": [[9.92, 1.74, 0.68], [7.49, 4.65, 10.83], [0.04, 3.59, 4.07], [2.28, 1.77, 1.88], [7.36, 8.53, 10.92], [5.92, 10.28, 8.3], [3.07, 3.04, 5.03], [8.02, 10.6, 2.74], [3.39, 9.25, 5.98]], "La": [[3.02, 8.52, 9.73], [5.85, 1.2, 0.71], [7.73, 3.14, 3.24], [0.08, 4.71, 0.72], [9.93, 10.16, 8.6], [8.43, 2.4, 8.73], [11.04, 9.52, 4.63], [9.02, 6.54, 8.21], [2.13, 6.35, 3.86], [5.16, 8.26, 2.81], [3.77, 3.78, 9.09], [5.25, 5.6, 6.23]], "O": [[1.42, 2.21, 3.77], [1.57, 4.2, 9.69], [6.77, 10.01, 1.2], [7.21, 7.24, 5.51], [4.1, 9.8, 7.74], [7.47, 1.8, 5.57], [1.79, 10.98, 2.09], [2.19, 10.66, 9.91], [10.57, 5.71, 9.8], [3.49, 1.46, 0.21], [4.9, 10.92, 10.05], [3.51, 1.59, 8.7], [6.38, 9.53, 6.5], [5.5, 7.99, 10.01], [1.51, 8.54, 3.09], [3.04, 3.79, 1.83], [8.98, 6.64, 3.68], [7.88, 6.69, 10.47], [5.62, 5.26, 10.28], [9.66, 0.81, 10.07], [4.45, 10.26, 4.36], [7.27, 9.31, 4.06], [7.6, 9.59, 9.16], [3.61, 3.81, 6.71], [8.35, 5.11, 1.59], [1.6, 4.38, 5.11], [6.17, 3.47, 7.16], [11.03, 8.24, 7.93], [6.77, 2.7, 10.45], [0.91, 5.86, 7.65], [8.18, 4.54, 8.99], [0.7, 2.29, 0.82], [6.32, 0.75, 3.3], [9.33, 3.36, 10.98], [3.41, 8.96, 1.27], [8.22, 1.18, 1.63], [1.77, 6.72, 10.16], [9.42, 9.03, 10.84], [4.05, 7.57, 4.92], [0.77, 8.99, 0.67], [9.76, 2.75, 5.24], [6.61, 6.6, 8.0], [5.76, 3.66, 1.91], [4.26, 4.31, 4.1], [1.74, 10.21, 5.65], [9.28, 5.61, 6.1], [9.97, 3.01, 2.5], [0.66, 7.4, 5.46], [2.43, 7.98, 7.29], [4.18, 6.19, 8.43], [0.38, 5.2, 2.91], [7.15, 4.91, 4.59], [9.03, 9.08, 6.17], [10.04, 7.17, 1.41], [9.21, 0.31, 4.31], [9.5, 0.79, 7.02], [4.38, 6.09, 2.3], [6.46, 0.98, 7.79], [4.92, 1.52, 5.57], [7.39, 7.61, 1.76], [3.87, 1.57, 3.33], [9.81, 9.69, 2.22]], "Si": [[0.97, 5.64, 9.27], [10.34, 8.73, 0.99], [9.07, 1.33, 5.57], [4.42, 4.46, 2.4], [8.24, 6.04, 5.0], [1.95, 9.4, 1.78], [0.95, 7.38, 7.05], [8.63, 6.62, 2.1], [3.4, 0.57, 9.92], [5.56, 6.52, 9.22], [7.54, 8.86, 5.61], [6.17, 2.01, 6.55], [4.92, 0.63, 4.12]]}}, "density": {"method": "The volume that VASP's r²SCAN+rVV10 gave after the learned potential's quench.", "known_error": "It was 4% from the measured density (root mean square) in 45 oxide glasses and dense films.", "g_per_cm3": 5.57}, "thermal_conductivity": {"method": "Calculated by the harmonic theory of Allen and Feldman, in r²SCAN+rVV10 without spin, by our plane-wave PAW DFT code. That relaxed the cell's atoms again at its volume, to 0.003 eV/Å, and found its force constants by perturbation theory, at 500 eV and Γ. They were interpolated to 4×4×4 wavevectors, with the long-ranged forces of the Born charges. A mode's diffusivity sums its couplings to the others by the heat flux, and we gave that sum's delta function a Gaussian's standard deviation of 1.2 meV, which is four spacings of the lower half of the modes. The modes have Bose–Einstein statistics, and the structure is frozen at every temperature. Anharmonicity, the long free paths of sound waves, any electrons' heat and a film's interfaces are left out.", "known_error": "It usually reads low, and it failed its check on films. For about 55 bulk oxide glasses at room temperature, it gave a median 0.8 of the measured value, and 0.65 to 1.1 for eight in ten. About a quarter of those were measured as diffusivities, which we multiplied by our own heat capacities. For 19 oxide and nitride films the median was 0.8 too, but that range was 0.5 to 1.6, and it predicted the changes between one laboratory's films no better than assuming none. In–Zn and In–Ga–Zn oxides read 0.45 to 0.75, and no oxide of Hf or Zr could be checked. Other temperatures are nearly unchecked, and the cold values can be much lower still, as Si₃N₄'s was at 100 K.", "at_300_k_w_per_m_k": 0.572, "along_x_y_and_z_at_300_k_w_per_m_k": [0.558, 0.58, 0.578], "by_temperature_w_per_m_k": {"100 K": 0.325, "150 K": 0.421, "200 K": 0.488, "250 K": 0.536, "300 K": 0.572, "400 K": 0.62, "500 K": 0.649, "600 K": 0.667}}, "dielectric_response": {"method": "Perturbation theory in r²SCAN+rVV10 by our DFT code, on a shifted 2×2×2 mesh, with the ions' part from the harmonic modes at Γ. One soft mode can dominate that part in a cell.", "known_error": "These weren't themselves checked against measurements. In 356 oxide cells both constants were a median 2% above those of a method in VASP, whose static constant erred by about 25% against measured oxides. That one was 1.6 to 1.8 times too high for five of nine films with much La or Zr, and only 0.4 to 0.6 of the four highest measured constants, those of Nb₂O₅, SrTa₂O₆, LaLuO₃ and a bismuth borate.", "electronic_dielectric_constant": 3.41, "static_dielectric_constant": 14.1, "mean_born_charges_e": {"Hf": 4.69, "La": 4.07, "O": -2.16, "Si": 3.31}}, "run_times": ["r²SCAN+rVV10 relaxation, perturbation theory with a field and Allen–Feldman sums in our DFT code (96 atoms): 569 s on 16 vCPUs (AMD EPYC)."]}